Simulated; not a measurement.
{"formula": "Sr8AgN2", "space_group": "C2/m", "property": "relaxed structure and formation energy", "method": {"name": "r²SCAN+rVV10", "program": "dft", "known_error": "On crystals of molecules or chains in our tests, it missed measured formation enthalpies by 0.07 eV per atom and volumes by 3% on average. Its competing phases and elements may have used any of our builds. Put on one zero, their energies agreed within 0.13 meV per atom in nine of ten, but about one magnetic run in fifty ended in another state."}, "notes": ["DFT took every step of the relaxation. No distortion of lower symmetry was looked for, except any that an order of spins or orbitals brings, so the crystal may be unstable against one.", "In our tests the cohesive energies of 22 transition metals missed by 0.4 eV per atom on average, and a compound carries its elements' errors in proportion.", "The states at the Fermi level are averaged over about 0.1 eV.", "A label such as Sr1 counts that element's sites, in the structure's order.", "The formation energy is relative to fcc Sr (ferromagnetic in r²SCAN+rVV10, unlike the real metal; the moments lower that metal by about 8 meV per Sr atom), fcc Ag and N₂ molecules."], "caution": "Some of these results are doubtful; see the notes after them.", "values": {"formation_energy_eV_per_atom": -0.311, "cohesive_energy_eV_per_atom": 2.89, "band_gap_eV": 0.0, "states_at_fermi_level_per_eV_per_atom": 0.47, "unenhanced_sommerfeld_coefficient_mJ_per_K2_per_mol_of_atoms": 1.1, "density_g_per_cm3": 2.92, "volume_Å3_per_atom": 43.32, "magnetic_order": "antiferromagnetic", "kind_of_order_is_decided_in_this_method": true, "net_moment_μB_per_formula_unit": 0.0, "dimensions_of_bonding": 1, "is_polar": false, "nearest_neighbours_Å": {"Sr–N": 2.35, "Sr–Ag": 3.12}, "neighbours": {"Sr1": "1 N at 2.35 Å and 1 Ag at 3.16 Å (N–Sr–Ag 132°)", "Sr2": "1 N at 2.36 Å", "Sr3": "1 N at 2.39 Å and 1 Ag at 3.12 Å (N–Sr–Ag 84°)", "Ag": "6 Sr (4 at 3.12 and 2 at 3.16 Å) [octahedron, angles 78 to 102°]", "N": "4 Sr (1 at 2.35, 1 at 2.36 and 2 at 2.39 Å) [NSr₄ tetrahedron, angles 106 to 113°]"}, "shortest_distances_of_other_pairs_Å": {"Sr–Sr": 3.79}, "energy_above_hull_meV_per_atom": null}, "structure": {"cell": {"a": 13.239, "b": 10.58, "c": 6.806, "beta": 91.24}, "sites": [["Sr", "4i", 0.1902, 0, 0.289], ["Sr", "4i", 0.3765, 0, 0.7455], ["Sr", "8j", 0.1228, 0.1864, 0.7426], ["Ag", "2a", 0, 0, 0], ["N", "4i", 0.2065, 0, 0.6342]], "relaxed_in": "r²SCAN+rVV10", "before_relaxation": {"source": "a calculated one from the Alexandria database", "space_group": "C2/m", "cell": {"a": 14.245, "b": 8.95, "c": 7.651, "beta": 94.48}, "sites": [["Sr", "4i", 0.1418, 0, 0.3588], ["Sr", "4i", 0.361, 0, 0.7074], ["Sr", "8j", 0.1316, 0.2161, 0.7923], ["Ag", "2a", 0, 0, 0], ["N", "4i", 0.1953, 0, 0.6614]]}}, "notes_on_the_results": {"notes": ["The energy above the hull has no value, since the competing phases weren't searched for spins that no one atom holds, which could lower them too. Nor were the elements, so the formation energy may be too low. The crystal's state without spin lies at least 137 meV per atom above the hull, by our list of measured and predicted phases in the same method, and perhaps much more.", "The crystal's relaxation moved far from the starting structure.", "The strongest bonds, judged by their lengths, form chains, and the shortest contact between those is Sr–Sr at 4.15 Å.", "Started from a learned potential's guess instead, DFT relaxes the crystal into another form, which isn't clearly lower.", "The spin density's absolute value adds up to 2.45 μB per formula unit, and the moments within atomic spheres, without their signs, to 0.04. Before it's relaxed, this state lies 5.5 meV per atom below the one without spin, and 5.5 on a finer k-mesh. Another pattern of the spins is too close in energy to rank, so the pattern is in doubt, and with it the bands near the Fermi level. DFT often gives a metal weak moments that the real one lacks, so this one's may not be real.", "The Sr–Sr contact of 4.15 Å isn't counted as a bond, but is at most 5% longer than the bonds in Sr metal, so the crystal's bonding may well be three-dimensional after all."]}, "run_times": {"relaxation_and_ground_state": ["The learned potential PET-MAD, first guess at the structure, which DFT may not use (11 atoms): 13 s on 4 vCPUs (Intel Xeon).", "r²SCAN+rVV10 single point, 2 runs (11 atoms, 24 k-points, spin-polarised): 60 to 77 s each on 4 vCPUs (Intel Xeon).", "r²SCAN+rVV10 single point, 4 runs (11 atoms, light settings): from 4 s (72 k-points) to 60 s (80 k-points, spin-polarised) on 16 vCPUs, summing to 96 s.", "r²SCAN+rVV10 relaxation, 6 runs (11 atoms): from 7 s (90 k-points, 2 steps) to 34 s (90 k-points, 14 steps) on 16 vCPUs, summing to 2.4 min.", "r²SCAN+rVV10 single point, 24 runs: from 9 s (11 atoms, 48 k-points, light settings) to 8.2 min (22 atoms, 24 k-points, spin-polarised, light settings) on 4 vCPUs (Intel Xeon), summing to 76 min.", "r²SCAN+rVV10 single point, 6 runs (22 atoms, spin-polarised): from 2.6 min (96 k-points) to 9.0 min (256 k-points) on 16 vCPUs (Intel Xeon), summing to 38 min.", "r²SCAN+rVV10 relaxation (22 atoms, 120 k-points, spin-polarised, 6 steps): 13 min on 16 vCPUs (Intel Xeon).", "r²SCAN+rVV10 single point with band energies (22 atoms, 120 k-points, bands at 90 k-points, spin-polarised): 3.2 min on 16 vCPUs (Intel Xeon).", "Together these used 21 vCPU-hours."]}}